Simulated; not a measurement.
{"title": "Diffusion of Ag through ZrB₂, by Zr vacancies", "series": ["Ag in conducting borides, oxides and phosphides, on a metal's site", "Guests in ZrB₂, on the Zr site"], "method": "Plane-wave PAW DFT in our DFT code, in a neutral periodic cell of the ideal crystal, of fixed size, at 0 K, with no zero-point energy or spin–orbit coupling. The learned potential PET-OMat-S 1.0 proposed starting structures, and gives none of the values. r²SCAN relaxed them with quicker settings: a 2×2×2 k-mesh, a smearing of 0.2 eV, coarser grids, larger cores for a host's late metals, and plane waves that fade out around 390 eV. r²SCAN's energies are single points at those structures, on a 5×5×5 mesh (interpolated from a coarser one) with that cutoff at 450 eV and a search for lower electronic and magnetic states, and are extrapolated from a smearing of 0.1 eV to none. PBEsol, RPBE and optB86b-vdW gave single points on the coarse mesh, with spin only where r²SCAN has moments and with those structures stretched to each one's own lattice, and take r²SCAN's correction for the mesh. HSE06 did likewise at r²SCAN's lattice, for r²SCAN's lowest form and highest saddle alone, though a hybrid on so coarse a mesh is unreliable in a conductor.", "search": "The potential found 12 forms and tried 86 paths between them. r²SCAN then made 17 relaxations, screened the saddles that could matter by single points, and made 9 climbing-image elastic bands, from bent starts. No saddle's vibrations were calculated. The search allows one vacancy, within 5.8 Å of the guest, and at most one host atom on a wrong site, so it leaves out clusters of vacancies. This is diffusion through the perfect lattice, while in a real film grain boundaries are often much faster.", "definitions": "The migration barrier is the highest saddle of the lowest path found on which the guest can travel without end, over the defect's lowest form. The pair has to travel as a whole, so the vacancy must also get round the guest, or leave it and come back. A binding energy is positive where the two attract. The activation energies are the highest saddle over the lone guest on its site, with and without the cost of making the vacancy, and hold at low temperature while few guests are paired. But where a vacancy costs less than the binding energy, most guests on these sites are paired in equilibrium, so the one with equilibrium vacancies counts from the pair, and equals the migration barrier. Clusters aren't allowed for. A guest that prefers another sort of site has to pay that difference too. A removed host atom goes to a reservoir at either of two limits. Each is where the host meets that pure element (hexagonal close-packed Zr; α-rhombohedral B) or, if that comes first, where the other element's vacancies cost nothing. Each method has its own limits, which are named as in r²SCAN. These are outer bounds, which ignore antisites, the host's other compounds and any that the guest would form. A relaxation volume is by how much the defect would swell the crystal at a fixed shape (which the bulk modulus also assumes), and directions are on the conventional cell's three axes.", "known_errors": "Against measurements, the main method's activation energies with equilibrium vacancies, taken at a pure element's chemical potential or midway between the two and not at these records' narrower limits, were 51% off on average (2.25 eV, and at worst 101% too high, for Mo in MoSi₂) for 10 cases in TiC, ZrC, NbC, NiAl, MoSi₂, TiSi₂, CoSi₂ and TiN, and 9 were too high. That misses our mark for the values. The other functionals erred alike. The cell's size and the search's limits explain a part. The rest, which wasn't tested, is probably that real samples are off stoichiometry, and diffuse by clusters of defects or along boundaries. So diffusion in a real film may be many decades faster. The barrier wasn't checked apart from the other terms. In tests, a final mesh 1.6 times as dense moved 9 barriers by 0.01 eV on average (0.4% of their size, and 0.03 eV at most), and 21 vacancies' formation energies by 0.03 eV on average (1.4% of their size, and 0.13 eV at most). Cells of twice the size moved 14 barriers by 0.09 eV on average (3.0% of their size, and 0.39 eV at most), and 12 vacancies' formation energies by 0.07 eV on average (2.3% of their size, and 0.29 eV at most). VASP in our DFT code's place moved 7 barriers by 0.01 eV on average (0.3% of their size, and 0.02 eV at most), and 4 vacancies' formation energies by 0.01 eV on average (0.3% of their size, and 0.02 eV at most). The search can miss a lower path or form. Of 53 routes that a test searched again, twice as hard and with other potentials, 4 ended with a saddle or a resting form over 0.1 eV lower, and 2 with one that much higher, by up to 23% of the barrier. Binding energies are less sure in proportion. The denser mesh moved 7 of them by 0.03 eV on average (9% of their size, and 0.06 eV at most), and the larger cells moved 10 by 0.04 eV (10%, and 0.14 eV at most).", "doubts": ["Some of these results are doubtful; see the notes after them."], "host": {"name": "ZrB₂", "structure": "AlB₂ type", "space_group": "P6/mmm (191)", "r²SCAN lattice constants, Å": [3.168, 3.168, 3.551], "r²SCAN bulk modulus, GPa": 243, "supercell": "192 sites, at least 12.67 Å from their images", "formation energy, eV per atom": {"r²SCAN": -1.07, "PBEsol": -1.08, "RPBE": -1.0, "optB86b-vdW": -1.05}, "r²SCAN mean Bader charges, e": {"Zr": 1.65, "B": -0.83}, "r²SCAN chemical potentials, in eV from the pure elements'": {"Zr-rich": {"Zr": 0.0, "B": -1.6}, "B-rich": {"Zr": -3.2, "B": 0.0}}}, "values": {"migration barrier, eV": {"r²SCAN": 4.64, "PBEsol": 4.82, "RPBE": 4.57, "optB86b-vdW": 4.67, "HSE06": 4.77}, "vacancy's formation energy, eV": {"against pure Zr": {"r²SCAN": 5.22, "PBEsol": 5.71, "RPBE": 5.01, "optB86b-vdW": 5.39}, "Zr-rich": {"r²SCAN": 5.22, "PBEsol": 5.71, "RPBE": 5.01, "optB86b-vdW": 5.39}, "B-rich": {"r²SCAN": 2.02, "PBEsol": 2.47, "RPBE": 2.02, "optB86b-vdW": 2.24}}, "activation energy with equilibrium vacancies, eV": {"Zr-rich": {"r²SCAN": 9.85, "PBEsol": 10.47, "RPBE": 9.53, "optB86b-vdW": 10.01}, "B-rich": {"r²SCAN": 6.65, "PBEsol": 7.23, "RPBE": 6.54, "optB86b-vdW": 6.86}}, "binding energy of the lowest pair, eV": {"r²SCAN": 0.02, "PBEsol": 0.06, "RPBE": 0.05, "optB86b-vdW": 0.05}, "activation energy at a fixed concentration of vacancies, eV": {"r²SCAN": 4.62, "PBEsol": 4.76, "RPBE": 4.52, "optB86b-vdW": 4.62}, "r²SCAN binding energy of a pair 5.49 Å apart, partly with the quicker settings, eV": -0.35, "the path's highest hop that moves the guest": {"in which": "the guest moves 2.37 Å", "its top over the lowest pair, eV": {"r²SCAN": 0.63, "PBEsol": 0.77, "RPBE": 0.68, "optB86b-vdW": 0.72}}, "directions": "That barrier is for travel within the (0 0 1) plane or any equivalent. A vacancy that goes further than 5.8 Å from the guest wasn't tried, and might open more directions at that barrier.", "migration barrier in all three dimensions (an upper bound), eV": {"r²SCAN": 8.33, "PBEsol": 8.49, "RPBE": 7.95, "optB86b-vdW": 8.3}, "agreement": "r²SCAN, PBEsol, RPBE and optB86b-vdW put the migration barrier from 4.57 to 4.82 eV, a spread of 5% of r²SCAN's value."}, "rates": {"about": "Each is log₁₀ of a rate in s⁻¹, as ν exp(−E/kT) with that functional's energy. ν is 5.1 THz, the frequency in a sine-shaped well of the limiting hop's r²SCAN height, length and mass. That leaves out the entropy and the number of equivalent hops, which can add two or more decades, and an error of 0.1 eV is 0.75 decades at 400 °C.", "one pair's passages over the highest saddle": {"100 °C": {"r²SCAN": -49.9, "PBEsol": -52.3, "RPBE": -49.0, "optB86b-vdW": -50.3}, "400 °C": {"r²SCAN": -22.0, "PBEsol": -23.3, "RPBE": -21.5, "optB86b-vdW": -22.2}, "800 °C": {"r²SCAN": -9.1, "PBEsol": -9.9, "RPBE": -8.8, "optB86b-vdW": -9.2}}}, "the lowest form, in r²SCAN": {"form": "The guest is on a site of Zr, 0.4 Å from its centre. Empty site: Zr (2.8 Å from the guest).", "guest's nearest atoms' distances, Å": {"B": [2.38, 2.38, 2.39, 2.39, 2.59, 2.59, 2.6, 2.6, 2.83, 2.83, 2.83, 2.83], "Zr": [2.96, 2.96]}, "guest's Bader charge, e": 0.25, "guest's Bader volume, Å³": 15.0, "guest's moment, μB": 0.0, "relaxation volume, Å³": -2.5, "atoms around the guest (x y z from it, Å)": "B -0.18 -1.50 1.84; B 1.39 -0.59 1.84; B -0.18 -1.50 -1.85; B 1.39 -0.59 -1.85; B -1.77 -0.57 1.81; B 1.38 1.25 1.81; B -1.77 -0.57 -1.81; B 1.38 1.25 -1.81; B -0.20 2.17 1.80; B -0.20 2.17 -1.81; B -1.78 1.26 1.81; B -1.77 1.26 -1.81; Zr 2.94 0.31 0.00; Zr -1.74 -2.39 0.00; Zr -3.32 0.34 0.00; Zr 1.36 3.05 0.00"}, "the highest saddle, in r²SCAN": {"on a hop in which": "an atom of Zr moves 3.08 Å", "that atom's nearest atoms' distances, Å": {"B": [2.18, 2.18, 2.4, 2.4, 2.71, 2.71, 2.71, 2.71], "Ag": [2.71]}, "guest's nearest atoms' distances, Å": {"B": [2.33, 2.33, 2.45, 2.45, 2.46, 2.46, 2.78, 2.78, 2.78, 2.78], "Zr": [2.71, 2.81, 2.81]}, "guest's Bader charge, e": 0.01, "guest's Bader volume, Å³": 14.2, "guest's moment, μB": 0.0, "relaxation volume, Å³": 3.3, "atoms around the guest (x y z from it, Å)": "B 1.21 0.70 -1.86; B 1.21 0.70 1.86; B 1.17 -1.14 1.83; B 1.17 -1.14 -1.83; B -0.40 1.59 1.83; B -0.40 1.59 -1.83; Zr -2.35 -1.35 0.00; B -0.47 -2.04 1.82; B -0.47 -2.04 -1.82; B -2.01 0.62 1.82; B -2.01 0.62 -1.82; Zr 2.80 -0.22 0.00; Zr 1.20 2.55 0.00; Zr 1.08 -2.92 0.00; Zr -1.99 2.40 0.00; B -2.00 -1.15 -2.15; B -2.00 -1.15 2.15"}, "path": {"about": "Energies here are r²SCAN's with the quicker settings, over form A, which is the lowest with the final ones. These hops can be repeated without end, and each round advances the guest by 1.58 Å along [1 1 0] on average.", "forms": {"A": {"energy, eV": 0.0, "form": "The guest is on a site of Zr, 0.4 Å from its centre. Empty site: Zr (2.8 Å from the guest)."}}, "hops": [{"from": "A", "to": "A", "in which": "an atom of Zr moves 3.08 Å", "top, eV": 4.62}, {"from": "A", "to": "A", "in which": "the guest moves 2.37 Å", "top, eV": 0.62}]}, "notes_on_the_results": {"doubts": ["In r²SCAN the guest and a vacancy on the Zr sites still repel by 0.35 eV when 5.49 Å apart. If that comes from the cell's size, that site's solution, binding and activation energies are off by up to as much."]}, "run_times": ["r²SCAN relaxation of the perfect supercell, in our DFT code (192 atoms): 78 s on 16 vCPUs (AMD EPYC).", "r²SCAN single points at the full cutoff, on the fine mesh with a search for lower electronic states, and on the coarse mesh, in our DFT code, 7 runs (191 to 192 atoms): 702 to 1,881 s each on 16 vCPUs (AMD EPYC, AMD EPYC 9755).", "single points in PBEsol, RPBE, optB86b-vdW, in our DFT code, 4 runs (191 to 192 atoms): 159 to 2,422 s each on 8 vCPUs (AMD EPYC, Intel Xeon).", "relaxations of a reference crystal or molecule in each functional, in our DFT code, 8 runs (1 to 36 atoms): 7 to 37 s each on 8 vCPUs (AMD EPYC, Intel Xeon).", "a search for forms and paths with the learned potential PET-OMat-S 1.0, which only proposes structures (191 atoms): 2,713 s on 8 vCPUs (AMD EPYC).", "a stretch of the search for the lowest path, which is many r²SCAN relaxations and elastic bands, in our DFT code, 4 runs (191 atoms): 2,199 to 2,856 s each on 16 vCPUs (AMD EPYC, AMD EPYC 9755, Intel Xeon).", "single points in HSE06, in our DFT code (191 atoms): 63 s on one H100.", "a search for single sites' forms with the learned potential PET-OMat-S 1.0, which only proposes structures, 2 runs (191 to 192 atoms): 102 to 496 s each on 4 vCPUs (AMD EPYC, Intel Xeon).", "r²SCAN relaxations of one site, in our DFT code, 2 runs (191 to 192 atoms): 77 to 80 s each on 8 vCPUs (AMD EPYC)."]}